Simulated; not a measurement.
{"material": "amorphous SiO₂/largely crystalline HfO₂ with an oxide layer of 50% Ge and 50% Zr", "family": "dipole layers between amorphous silica and largely crystalline hafnia", "design": {"dopant": "Ge", "codopant": "Zr", "share": 50}, "added_cations_1e14_per_cm2": {"Ge": 3.63, "Zr": 3.63}, "method": "Learned potentials made this structure. NEP89 quenched the two films, and PET-MAD relaxed them, and then, with every mass set to 25 u, melted the middle of the stack at 5000 K, held it at 3200 K for 4.5 ps, cooled it to 1400 K in 9 ps and then to 100 K, and relaxed it. r²SCAN at 500 eV (PAW, Γ point, dipole correction) then relaxed it for up to 12 steps, towards 0.12 eV/Å. Atoms tagged 0 stayed where the potentials put them, and those tagged 2 moved as one body. The undoped stacks' and crystalline oxides' values were calculated beforehand in the DFT code, with the same PAW files. A threshold shift is the vacuum step of a blank, which is the same stack with a layer of HfO₂, less this stack's.", "check_against_measurements": "This method missed its check: for six elements, differences between mean shifts were 0.32 V off, where 0.25 was allowed and predicting no change gives 0.44. That supports a large change's direction, and not its size. The other quantities are unchecked. No measured shift was compared for Ge. No measured shift was compared for Zr.", "limits": "There is no silicon channel, gate metal or fixed charge, and the layer was put at the interface by hand. The potentials have no explicit long-range electrostatics. PET-MAD's energies favour large dipoles more than r²SCAN's do, so it probably exaggerates differences between layers. The slab's free faces can set its gap. The melt's height is fixed by an assumed volume for each oxide, which the added thickness mostly repeats.", "note": "This is one small glass. Its step scatters from glass to glass by 0.6 to 1.2 V, depending on the layer, so only the mean of many is a prediction. A state's shares are as the DFT code divides it among the atoms, and another division would give other shares.", "zero_of_the_shifts": "The blank only adds HfO₂ to HfO₂, which should shift nothing, yet its vacuum step lies 0.26 ± 0.05 V from that of the stack with no layer, for an unknown cause. So the zero of these shifts is unsure by about that much, and those from the blank were mostly more negative than the measured ones. This layer's mean shift is negative from the blank and positive from the stack with no layer, so the calculation doesn't show which way it moves a threshold.", "threshold_shift_of_all_cells_V": {"mean": -0.046, "standard_error": 0.062, "cells": 127, "mean_from_the_stack_with_no_layer": 0.218}, "r2SCAN": {"vacuum_step_hafnia_less_silica_eV": -0.804, "slab_gap_eV": 3.956, "highest_filled_state_shares": {"O": 0.94, "Si": 0.0, "Hf": 0.05, "Zr": 0.01, "Ge": 0.0}, "lowest_empty_state_shares": {"O": 0.45, "Si": 0.0, "Hf": 0.13, "Zr": 0.2, "Ge": 0.21}, "threshold_shift_V": -0.112, "largest_force_left_eV_per_angstrom": 0.052, "dopants": {"Ge": {"effective_coordination_number": 4.29, "oxygen_bond_angstrom": 1.789, "share_of_its_oxygens_on_Si": 0.17, "share_of_its_oxygens_on_Hf": 0.72}, "Zr": {"effective_coordination_number": 5.15, "oxygen_bond_angstrom": 2.081, "share_of_its_oxygens_on_Si": 0.1, "share_of_its_oxygens_on_Hf": 0.75}}, "Si_O_Si_bridges": 45, "oxygens_on_one_Si": 6, "O_O_bonds": 0}, "structure_from_the_learned_potentials": {"cell_angstrom": [10.5, 10.5, 30.0], "elements": "O O O O O O O O O O Si O O Si O Si O Si Si Si O O Si O Si Si O O O O O O O O O Si Si Si Si O O O O Si Si Si Si O O O O O O Si O Si Si Si O Si Si O O O Si O O O O O O O O O Hf O O Hf O O O O Hf Hf O Hf Hf O O O O O O O Hf Hf Hf O O O Hf O O O O Hf O O O O O Hf Hf O O O O Hf O O O Hf Hf O O Hf Hf O O O Hf O Hf O O Hf Hf O Hf O Hf O O O Zr O O O O O O Ge Ge O Zr Zr O O Ge O O Zr O O Ge O O O", "tags": "111111010110011001101100110001111110100000001100101011010100010101000000212212122222111121121111122112211112221212222211212122112222211111212211111111111111111111111111", "positions_angstrom": [[1.748, 5.422, 12.107], [3.705, 6.857, 13.032], [9.4, 9.848, 11.048], [1.321, 0.354, 10.182], [9.757, 5.228, 11.534], [0.315, 2.778, 14.404], [4.453, 9.65, 7.127], [8.328, 0.882, 18.737], [8.537, 1.467, 6.679], [8.411, 7.314, 10.873], [3.349, 5.495, 12.14], [7.376, 3.233, 5.366], [0.946, 4.693, 7.368], [3.948, 2.746, 13.701], [5.643, 0.198, 10.956], [6.876, 3.673, 9.289], [5.668, 2.308, 6.891], [4.378, 0.603, 11.905], [1.782, 1.865, 10.536], [7.638, 4.477, 6.407], [7.498, 4.772, 10.314], [6.983, 2.121, 9.77], [7.037, 1.801, 6.151], [3.736, 7.984, 9.186], [0.997, 1.755, 13.346], [10.368, 10.264, 9.842], [4.227, 7.091, 6.78], [0.634, 2.072, 6.959], [2.06, 8.692, 7.261], [0.272, 0.277, 13.52], [3.839, 4.083, 12.741], [3.951, 5.739, 10.651], [6.549, 5.461, 17.264], [0.873, 2.31, 11.823], [0.241, 7.626, 11.952], [10.15, 5.696, 7.391], [9.3, 8.389, 11.751], [1.544, 3.213, 7.697], [5.978, 0.838, 9.538], [6.539, 0.26, 5.774], [0.088, 8.867, 9.093], [5.784, 6.479, 8.756], [7.687, 3.846, 7.905], [4.573, 2.698, 8.017], [4.699, 8.191, 12.62], [4.76, 6.967, 9.943], [0.469, 8.68, 7.511], [9.09, 5.178, 6.266], [5.411, 7.76, 11.214], [5.279, 3.87, 8.931], [3.907, 9.614, 12.39], [10.352, 9.984, 6.735], [3.261, 1.549, 11.15], [9.677, 9.801, 14.295], [9.738, 0.863, 8.866], [0.325, 6.066, 12.422], [5.798, 6.813, 7.149], [8.786, 5.783, 10.352], [4.536, 1.378, 8.973], [9.944, 0.983, 7.265], [3.575, 8.362, 7.597], [8.858, 8.832, 13.256], [6.461, 5.6, 6.32], [2.559, 1.862, 13.818], [6.073, 9.755, 6.99], [4.942, 1.618, 13.053], [9.519, 5.755, 8.885], [6.605, 8.215, 6.838], [3.15, 3.108, 7.356], [6.627, 10.364, 8.406], [1.504, 2.949, 9.285], [10.481, 7.232, 6.994], [4.688, 1.408, 22.817], [8.319, 8.411, 18.584], [1.186, 8.129, 24.206], [1.183, 9.383, 22.623], [4.241, 2.226, 20.224], [6.434, 5.544, 23.106], [8.246, 5.865, 19.045], [1.188, 6.657, 22.819], [6.434, 4.169, 24.576], [8.182, 9.385, 22.624], [9.935, 5.546, 23.106], [4.687, 2.877, 24.208], [2.894, 5.149, 20.991], [3.017, 6.452, 18.323], [10.087, 1.81, 19.607], [3.409, 8.323, 17.471], [8.185, 6.66, 22.816], [9.45, 2.731, 21.115], [1.172, 5.768, 19.002], [1.189, 4.131, 22.626], [6.543, 8.194, 20.425], [6.693, 0.335, 20.911], [1.724, 9.347, 16.619], [1.237, 9.438, 20.357], [5.049, 4.016, 16.841], [2.937, 1.73, 24.634], [2.935, 4.17, 24.585], [1.317, 0.644, 19.135], [8.226, 4.254, 20.536], [9.931, 1.731, 24.634], [2.937, 6.981, 24.634], [6.406, 5.278, 21.041], [2.944, 8.995, 15.057], [6.646, 7.189, 18.53], [9.554, 6.152, 16.695], [6.435, 9.421, 24.582], [8.186, 1.412, 22.808], [4.686, 6.659, 22.815], [2.983, 10.212, 21.058], [9.933, 0.295, 23.107], [4.766, 4.17, 20.473], [6.434, 6.978, 24.633], [9.935, 6.98, 24.632], [4.692, 9.384, 22.621], [4.683, 4.132, 22.625], [2.935, 0.295, 23.106], [2.615, 7.875, 20.107], [3.885, 4.512, 18.635], [1.184, 1.407, 22.823], [4.406, 8.654, 20.642], [4.687, 8.129, 24.206], [9.931, 0.13, 20.882], [2.936, 9.422, 24.575], [8.185, 2.879, 24.202], [5.971, 1.354, 19.31], [6.601, 3.212, 19.725], [8.185, 4.137, 22.62], [6.44, 1.728, 24.631], [8.185, 8.129, 24.207], [9.934, 4.172, 24.578], [6.438, 0.292, 23.106], [1.86, 2.969, 17.031], [10.102, 5.369, 20.924], [9.993, 7.082, 19.0], [8.187, 9.425, 20.414], [4.772, 6.922, 19.297], [1.185, 2.88, 24.211], [7.012, 3.033, 16.623], [2.936, 5.542, 23.111], [9.93, 9.422, 24.579], [9.946, 8.134, 20.636], [9.181, 3.58, 18.82], [7.948, 1.189, 16.708], [5.749, 8.312, 16.889], [4.707, 2.282, 17.8], [10.474, 5.99, 14.02], [4.83, 9.994, 19.21], [10.469, 8.673, 15.277], [1.345, 3.076, 19.805], [4.723, 9.74, 17.455], [1.223, 4.664, 20.528], [1.666, 7.011, 16.329], [8.393, 4.485, 17.266], [4.199, 7.581, 15.443], [3.998, 5.832, 16.49], [6.196, 0.36, 17.309], [0.152, 6.866, 15.512], [3.247, 0.256, 17.191], [0.717, 8.594, 18.349], [2.821, 2.006, 18.559], [9.477, 2.684, 16.586], [0.655, 0.538, 16.277], [0.609, 2.264, 16.066], [5.531, 8.18, 13.992], [4.488, 3.305, 15.095], [8.603, 0.138, 15.164]]}, "structure_after_r2SCAN": {"cell_angstrom": [10.5, 10.5, 30.0], "elements": "O O O O O O O O O O Si O O Si O Si O Si Si Si O O Si O Si Si O O O O O O O O O Si Si Si Si O O O O Si Si Si Si O O O O O O Si O Si Si Si O Si Si O O O Si O O O O O O O O O Hf O O Hf O O O O Hf Hf O Hf Hf O O O O O O O Hf Hf Hf O O O Hf O O O O Hf O O O O O Hf Hf O O O O Hf O O O Hf Hf O O Hf Hf O O O Hf O Hf O O Hf Hf O Hf O Hf O O O Zr O O O O O O Ge Ge O Zr Zr O O Ge O O Zr O O Ge O O O", "tags": "111111010110011001101100110001111110100000001100101011010100010101000000212212122222111121121111122112211112221212222211212122112222211111212211111111111111111111111111", "positions_angstrom": [[1.672, 5.512, 12.02], [3.648, 6.881, 12.951], [9.329, 9.876, 11.002], [1.309, 0.341, 10.193], [9.686, 5.286, 11.558], [0.133, 2.884, 14.277], [4.453, 9.65, 7.127], [8.022, 1.164, 18.596], [8.537, 1.467, 6.679], [8.348, 7.345, 10.806], [3.272, 5.518, 12.08], [7.376, 3.233, 5.366], [0.946, 4.693, 7.368], [3.769, 2.773, 13.661], [5.629, 0.252, 10.98], [6.876, 3.673, 9.289], [5.668, 2.308, 6.891], [4.319, 0.626, 11.891], [1.74, 1.867, 10.528], [7.638, 4.477, 6.407], [7.48, 4.782, 10.304], [6.987, 2.121, 9.761], [7.037, 1.801, 6.151], [3.736, 7.984, 9.186], [0.828, 1.805, 13.292], [10.357, 10.261, 9.842], [4.227, 7.091, 6.78], [0.634, 2.072, 6.959], [2.06, 8.692, 7.261], [0.061, 0.353, 13.46], [3.7, 4.074, 12.648], [3.924, 5.735, 10.606], [6.242, 5.684, 17.194], [0.773, 2.326, 11.754], [0.138, 7.701, 11.955], [10.15, 5.696, 7.391], [9.191, 8.43, 11.716], [1.544, 3.213, 7.697], [5.978, 0.838, 9.538], [6.539, 0.26, 5.774], [0.088, 8.867, 9.093], [5.784, 6.479, 8.756], [7.687, 3.846, 7.905], [4.573, 2.698, 8.017], [4.623, 8.217, 12.565], [4.753, 6.962, 9.935], [0.469, 8.68, 7.511], [9.09, 5.178, 6.266], [5.402, 7.76, 11.2], [5.279, 3.87, 8.931], [3.819, 9.624, 12.29], [10.352, 9.984, 6.735], [3.225, 1.585, 11.127], [9.437, 9.912, 14.226], [9.738, 0.863, 8.866], [0.264, 6.142, 12.414], [5.798, 6.813, 7.149], [8.753, 5.809, 10.337], [4.536, 1.378, 8.973], [9.944, 0.983, 7.265], [3.575, 8.362, 7.597], [8.668, 8.891, 13.186], [6.461, 5.6, 6.32], [2.386, 1.887, 13.774], [6.073, 9.755, 6.99], [4.801, 1.626, 13.09], [9.519, 5.755, 8.885], [6.605, 8.215, 6.838], [3.15, 3.108, 7.356], [6.627, 10.364, 8.406], [1.504, 2.949, 9.285], [10.481, 7.232, 6.994], [4.393, 1.725, 22.696], [8.032, 8.654, 18.514], [0.891, 8.446, 24.085], [0.888, 9.7, 22.502], [3.969, 2.538, 20.121], [6.139, 5.862, 22.985], [7.97, 6.113, 18.935], [0.893, 6.974, 22.698], [6.139, 4.487, 24.455], [7.887, 9.702, 22.502], [9.64, 5.863, 22.985], [4.392, 3.194, 24.087], [2.604, 5.443, 20.872], [2.702, 6.692, 18.235], [9.789, 2.088, 19.49], [3.164, 8.56, 17.397], [7.89, 6.977, 22.695], [9.159, 3.014, 21.001], [0.871, 6.012, 18.923], [0.894, 4.449, 22.505], [6.238, 8.484, 20.333], [6.41, 0.642, 20.794], [1.463, 9.541, 16.544], [0.944, 9.723, 20.251], [4.763, 4.234, 16.751], [2.642, 2.047, 24.513], [2.64, 4.488, 24.464], [1.014, 0.916, 19.025], [7.939, 4.525, 20.412], [9.636, 2.048, 24.512], [2.642, 7.298, 24.513], [6.131, 5.58, 20.913], [2.661, 9.074, 14.964], [6.356, 7.418, 18.482], [9.233, 6.339, 16.547], [6.14, 9.738, 24.461], [7.891, 1.73, 22.687], [4.39, 6.977, 22.694], [2.688, 10.504, 20.934], [9.638, 0.612, 22.986], [4.476, 4.476, 20.355], [6.139, 7.296, 24.512], [9.64, 7.298, 24.511], [4.396, 9.701, 22.5], [4.388, 4.45, 22.504], [2.64, 0.612, 22.985], [2.319, 8.154, 20.008], [3.564, 4.754, 18.508], [0.889, 1.725, 22.702], [4.109, 8.929, 20.544], [4.392, 8.446, 24.085], [9.627, 0.417, 20.763], [2.641, 9.739, 24.454], [7.89, 3.196, 24.081], [5.705, 1.648, 19.178], [6.31, 3.52, 19.569], [7.89, 4.454, 22.499], [6.145, 2.045, 24.51], [7.89, 8.447, 24.086], [9.639, 4.49, 24.457], [6.143, 0.61, 22.985], [1.533, 3.178, 16.951], [9.801, 5.662, 20.813], [9.7, 7.346, 18.95], [7.889, 9.708, 20.312], [4.476, 7.146, 19.226], [0.89, 3.198, 24.09], [6.712, 3.249, 16.529], [2.641, 5.86, 22.99], [9.635, 9.739, 24.458], [9.647, 8.412, 20.566], [8.915, 3.835, 18.695], [7.652, 1.392, 16.554], [5.505, 8.552, 16.862], [4.401, 2.505, 17.706], [10.477, 6.074, 14.018], [4.558, 10.277, 19.124], [10.234, 8.808, 15.22], [1.059, 3.336, 19.732], [4.446, 9.998, 17.382], [0.927, 4.927, 20.446], [1.365, 7.2, 16.429], [8.086, 4.708, 17.149], [4.036, 7.793, 15.416], [3.723, 6.04, 16.352], [5.9, 0.606, 17.172], [-0.06, 7.016, 15.479], [2.95, 0.476, 17.091], [0.425, 8.862, 18.283], [2.52, 2.267, 18.486], [9.171, 2.896, 16.419], [0.361, 0.715, 16.196], [0.314, 2.437, 15.971], [5.398, 8.296, 13.961], [4.239, 3.42, 15.037], [8.345, 0.266, 15.05]]}, "run_times": ["melt and quench of 2 cells with the learned potential PET-MAD, 64 runs (168 atoms): 2,109 to 6,136 s each on 4 vCPUs (AMD EPYC, Intel Xeon).", "r²SCAN relaxation, 128 runs (168 atoms): 109 to 1,569 s each on 16 vCPUs (AMD EPYC, Intel Xeon).", "HSE06 single point, 4 runs (168 atoms): 424 to 1,477 s each on 16 vCPUs (AMD EPYC, Intel Xeon)."]}